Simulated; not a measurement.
{"material": "amorphous SiO₂/largely crystalline HfO₂ with an oxide layer of 50% Ge and 50% Li, at 3.6×10¹⁴ cations/cm²", "family": "thinner and thicker dipole layers between amorphous silica and largely crystalline hafnia", "design": {"dopant": "Li", "codopant": "Ge", "share": 50, "cations": 4}, "added_cations_1e14_per_cm2": {"Ge": 1.81, "Li": 1.81}, "method": "Learned potentials made this structure. NEP89 quenched the two films, and PET-MAD relaxed them, and then, with every mass set to 25 u, melted the middle of the stack at 5000 K, held it at 3200 K for 4.5 ps, cooled it to 1400 K in 9 ps and then to 100 K, and relaxed it. r²SCAN at 500 eV (PAW, Γ point, dipole correction) then relaxed it for up to 12 steps, towards 0.12 eV/Å. Atoms tagged 0 stayed where the potentials put them, and those tagged 2 moved as one body. The undoped stacks' and crystalline oxides' values were calculated beforehand in the DFT code, with the same PAW files. A threshold shift is the vacuum step of a blank, which is the same stack with a layer of HfO₂, less this stack's. The blank's layer has as many cations as this one. What HSE06 adds to the blank is taken from a blank with eight. No cell was tested for whether bonds still join the silica to the hafnia.", "check_against_measurements": "At this dose the method failed its check. With La, Al and Y, mean shifts from the blank were 0.165 V off, where predicting no shift gives 0.166, though the three came out in the measured order. From the stack with no layer, which wasn't the check's zero, they were 0.05 V off. The measured values were interpolated or scaled from other doses, and the other elements and quantities are unchecked at this one. No measured shift was compared for Ge. No measured shift was compared for Li.", "limits": "There is no silicon channel, gate metal or fixed charge, and the layer was put at the interface by hand. The potentials have no explicit long-range electrostatics. PET-MAD's energies favour large dipoles more than r²SCAN's do, so it probably exaggerates differences between layers. The slab's free faces can set its gap. The melt's height is fixed by an assumed volume for each oxide, which the added thickness mostly repeats.", "note": "This is one small glass. Its step scatters from glass to glass by 0.6 to 1.2 V, depending on the layer, so only the mean of many is a prediction. A state's shares are as the DFT code divides it among the atoms, and another division would give other shares.", "zero_of_the_shifts": "The blank only adds HfO₂ to HfO₂, which should shift nothing, yet its vacuum step lies 0.21 ± 0.05 V from that of the stack with no layer, for an unknown cause. So the zero of these shifts is unsure by about that much, and those from the blank were mostly more negative than the measured ones.", "threshold_shift_of_all_cells_V": {"mean": -0.476, "standard_error": 0.076, "cells": 126, "mean_from_the_stack_with_no_layer": -0.257}, "r2SCAN": {"vacuum_step_hafnia_less_silica_eV": -1.061, "slab_gap_eV": 4.272, "highest_filled_state_shares": {"O": 0.94, "Si": 0.0, "Hf": 0.06, "Li": 0.0, "Ge": 0.0}, "lowest_empty_state_shares": {"O": 0.55, "Si": 0.03, "Hf": 0.3, "Li": 0.04, "Ge": 0.08}, "threshold_shift_V": -0.386, "largest_force_left_eV_per_angstrom": 2.198, "dopants": {"Ge": {"effective_coordination_number": 3.96, "oxygen_bond_angstrom": 1.762, "share_of_its_oxygens_on_Si": 0.25, "share_of_its_oxygens_on_Hf": 0.75}, "Li": {"effective_coordination_number": 2.83, "oxygen_bond_angstrom": 2.116, "share_of_its_oxygens_on_Si": 0.67, "share_of_its_oxygens_on_Hf": 0.33}}, "Si_O_Si_bridges": 45, "oxygens_on_one_Si": 6, "O_O_bonds": 0}, "structure_from_the_learned_potentials": {"cell_angstrom": [10.5, 10.5, 27.0], "elements": "O Si O O O O Si O O O Si O O Si O O Si Si Si O O Si O O O Si Si O Si O O O Si O O Si Si O O Si O Si O Si O O O O Si Si O O Si O O Si O O Si O O O O O O O Si O O O Si O O O Hf O O O O O Hf O O Hf O O Hf O O O Hf O O O Hf O O O Hf O Hf O O O O O O O O O O O Hf O O Hf Hf Hf O O Hf O O Hf Hf Hf Hf Hf Hf Hf O O O Hf Hf Hf O O O O O O Hf O Li Ge Ge O O O Li O O", "tags": "010010001011001101110100101100110100100110001000000100100001011101101111112212221112112212212112212111222112122222112122222121222111111121111212111111111", "positions_angstrom": [[7.891, 5.193, 6.221], [7.651, 2.737, 11.056], [6.822, 0.282, 7.951], [1.609, 0.13, 7.902], [1.722, 2.262, 10.093], [0.536, 1.276, 5.78], [8.693, 3.921, 6.885], [8.406, 7.182, 7.922], [3.756, 8.863, 11.69], [0.491, 7.145, 7.815], [8.682, 5.0, 9.899], [7.853, 1.794, 9.751], [2.058, 3.404, 5.271], [9.74, 7.282, 8.861], [9.806, 6.152, 10.002], [7.051, 8.898, 9.843], [4.563, 2.6, 8.16], [2.403, 8.091, 11.211], [2.154, 5.305, 12.894], [7.251, 5.692, 10.191], [5.439, 8.671, 7.654], [10.307, 9.886, 10.423], [3.94, 5.146, 5.132], [1.858, 6.798, 5.542], [2.321, 4.895, 9.294], [4.308, 0.776, 5.831], [5.893, 5.144, 10.928], [1.174, 9.229, 11.118], [6.03, 9.64, 8.805], [7.02, 7.79, 5.748], [6.215, 10.212, 11.852], [3.995, 0.934, 12.178], [7.302, 1.797, 8.217], [9.812, 8.757, 9.402], [4.41, 7.724, 5.387], [0.564, 7.515, 6.218], [7.515, 9.333, 11.349], [9.622, 7.086, 5.59], [4.414, 2.258, 5.082], [2.654, 3.601, 10.216], [8.976, 10.075, 11.365], [1.221, 1.483, 8.704], [6.127, 2.892, 8.258], [3.434, 6.524, 5.868], [3.327, 5.227, 14.046], [3.928, 3.719, 7.205], [5.436, 10.142, 5.474], [4.317, 1.161, 7.423], [8.194, 6.815, 6.342], [3.628, 3.622, 5.616], [8.135, 2.38, 6.933], [2.121, 6.805, 12.188], [0.884, 2.815, 6.2], [3.536, 6.479, 7.478], [10.477, 0.758, 9.551], [1.424, 10.497, 6.28], [8.848, 4.271, 8.446], [2.868, 0.084, 5.543], [5.616, 8.594, 6.038], [8.886, 3.833, 11.014], [0.703, 9.109, 5.961], [5.639, 5.571, 12.462], [2.56, 4.115, 11.765], [4.823, 10.265, 9.714], [10.112, 3.799, 6.112], [4.01, 2.885, 9.643], [3.358, 6.141, 9.068], [1.507, 2.741, 7.717], [4.702, 5.652, 9.91], [7.645, 8.135, 12.431], [4.604, 10.238, 11.35], [2.726, 7.477, 9.737], [5.087, 9.138, 17.096], [6.529, 9.835, 14.557], [10.123, 0.637, 20.388], [8.375, 10.021, 20.101], [9.21, 3.252, 14.551], [6.623, 9.699, 21.913], [8.374, 7.297, 19.909], [8.371, 2.048, 19.902], [1.32, 2.167, 17.581], [4.342, 6.535, 15.967], [4.841, 1.083, 16.247], [4.872, 8.552, 21.49], [10.127, 6.053, 18.385], [9.164, 9.073, 14.74], [1.372, 8.553, 21.494], [1.372, 4.775, 20.104], [0.383, 1.471, 12.775], [4.872, 10.022, 20.099], [8.372, 3.298, 21.488], [0.753, 4.974, 13.621], [8.373, 4.772, 20.102], [1.416, 5.928, 16.206], [8.512, 7.021, 17.572], [3.124, 2.006, 21.857], [3.127, 7.257, 21.866], [10.364, 8.381, 17.348], [6.622, 5.886, 20.393], [2.753, 8.492, 17.52], [9.827, 10.016, 16.4], [1.343, 0.413, 16.261], [4.87, 4.774, 20.102], [6.619, 7.258, 21.861], [6.622, 2.006, 21.856], [3.225, 3.315, 17.808], [6.595, 6.456, 18.13], [4.869, 7.299, 19.906], [3.168, 5.985, 18.229], [4.87, 2.048, 19.902], [10.119, 2.005, 21.86], [1.372, 10.023, 20.101], [3.122, 0.637, 20.387], [1.369, 7.301, 19.911], [7.923, 1.975, 12.471], [8.436, 2.309, 17.823], [8.374, 8.551, 21.492], [3.108, 4.726, 16.311], [3.121, 9.699, 21.914], [1.369, 2.05, 19.904], [4.871, 3.298, 21.488], [10.124, 9.698, 21.917], [10.12, 7.256, 21.87], [1.315, 7.096, 17.811], [10.122, 5.888, 20.396], [10.428, 4.61, 15.466], [1.371, 3.301, 21.49], [6.624, 0.635, 20.386], [3.121, 5.889, 20.394], [6.606, 10.329, 16.512], [10.092, 3.34, 17.341], [6.588, 0.955, 18.266], [6.839, 3.461, 17.726], [5.363, 5.604, 14.466], [4.771, 7.288, 17.746], [5.116, 2.523, 17.703], [6.622, 4.447, 21.915], [7.946, 8.961, 17.112], [10.123, 0.854, 18.205], [1.633, 3.33, 15.887], [4.99, 4.03, 15.765], [10.122, 4.446, 21.918], [3.267, 10.23, 16.753], [3.12, 4.447, 21.917], [5.733, 0.765, 13.392], [9.512, 2.27, 13.21], [7.594, 8.447, 14.167], [6.782, 7.021, 14.79], [8.35, 0.999, 16.251], [6.235, 3.516, 11.04], [2.186, 1.518, 12.202], [9.016, 5.898, 16.042], [3.033, 0.828, 18.279]]}, "structure_after_r2SCAN": {"cell_angstrom": [10.5, 10.5, 27.0], "elements": "O Si O O O O Si O O O Si O O Si O O Si Si Si O O Si O O O Si Si O Si O O O Si O O Si Si O O Si O Si O Si O O O O Si Si O O Si O O Si O O Si O O O O O O O Si O O O Si O O O Hf O O O O O Hf O O Hf O O Hf O O O Hf O O O Hf O O O Hf O Hf O O O O O O O O O O O Hf O O Hf Hf Hf O O Hf O O Hf Hf Hf Hf Hf Hf Hf O O O Hf Hf Hf O O O O O O Hf O Li Ge Ge O O O Li O O", "tags": "010010001011001101110100101100110100100110001000000100100001011101101111112212221112112212212112212111222112122222112122222121222111111121111212111111111", "positions_angstrom": [[7.891, 5.193, 6.221], [7.678, 2.781, 11.124], [6.822, 0.282, 7.951], [1.609, 0.13, 7.902], [1.705, 2.257, 10.098], [0.536, 1.276, 5.78], [8.693, 3.921, 6.885], [8.406, 7.182, 7.922], [3.766, 8.903, 11.648], [0.491, 7.145, 7.815], [8.704, 5.0, 9.885], [7.81, 1.826, 9.793], [2.058, 3.404, 5.271], [9.74, 7.282, 8.861], [9.822, 6.157, 10.001], [7.08, 8.89, 9.769], [4.563, 2.6, 8.16], [2.424, 8.173, 11.1], [2.245, 5.4, 12.722], [7.262, 5.69, 10.038], [5.439, 8.671, 7.654], [10.298, 9.922, 10.354], [3.94, 5.146, 5.132], [1.858, 6.798, 5.542], [2.303, 4.9, 9.274], [4.308, 0.776, 5.831], [5.926, 5.188, 10.802], [1.198, 9.323, 11.029], [6.03, 9.64, 8.805], [7.02, 7.79, 5.748], [6.239, 10.251, 11.739], [3.996, 0.949, 12.186], [7.302, 1.797, 8.217], [9.796, 8.763, 9.388], [4.41, 7.724, 5.387], [0.564, 7.515, 6.218], [7.544, 9.384, 11.237], [9.622, 7.086, 5.59], [4.414, 2.258, 5.082], [2.654, 3.592, 10.181], [8.982, 10.177, 11.296], [1.221, 1.483, 8.704], [6.127, 2.892, 8.258], [3.434, 6.524, 5.868], [3.466, 5.357, 13.8], [3.928, 3.719, 7.205], [5.436, 10.142, 5.474], [4.317, 1.161, 7.423], [8.194, 6.815, 6.342], [3.628, 3.622, 5.616], [8.135, 2.38, 6.933], [2.134, 6.885, 12.035], [0.884, 2.815, 6.2], [3.536, 6.479, 7.478], [10.435, 0.796, 9.488], [1.424, 10.497, 6.28], [8.848, 4.271, 8.446], [2.868, 0.084, 5.543], [5.616, 8.594, 6.038], [8.894, 3.868, 11.022], [0.703, 9.109, 5.961], [5.743, 5.818, 12.258], [2.616, 4.131, 11.704], [4.81, 10.28, 9.684], [10.112, 3.799, 6.112], [4.004, 2.865, 9.636], [3.338, 6.148, 9.044], [1.507, 2.741, 7.717], [4.692, 5.638, 9.828], [7.748, 8.121, 12.21], [4.609, 10.276, 11.322], [2.755, 7.54, 9.644], [5.419, 9.464, 16.646], [6.884, 10.017, 14.198], [10.409, 1.066, 19.871], [8.661, 10.449, 19.584], [9.061, 3.764, 14.542], [6.909, 10.127, 21.396], [8.66, 7.726, 19.392], [8.657, 2.476, 19.384], [1.596, 2.493, 17.125], [4.487, 6.877, 15.504], [5.15, 1.434, 15.74], [5.158, 8.98, 20.973], [10.397, 6.575, 17.883], [9.467, 9.186, 14.249], [1.658, 8.982, 20.977], [1.657, 5.203, 19.586], [0.073, 1.259, 13.837], [5.158, 10.45, 19.581], [8.658, 3.727, 20.97], [0.806, 5.108, 13.357], [8.659, 5.201, 19.584], [1.622, 6.295, 15.779], [8.803, 7.557, 17.094], [3.41, 2.435, 21.34], [3.413, 7.686, 21.349], [10.783, 8.868, 16.59], [6.908, 6.315, 19.875], [3.134, 8.88, 17.139], [10.232, 10.479, 15.589], [1.77, 0.744, 15.797], [5.156, 5.202, 19.585], [6.905, 7.687, 21.344], [6.907, 2.435, 21.338], [3.443, 3.671, 17.406], [6.901, 6.9, 17.65], [5.154, 7.727, 19.389], [3.422, 6.365, 17.749], [5.156, 2.476, 19.384], [10.405, 2.434, 21.343], [1.658, 10.451, 19.584], [3.408, 1.066, 19.869], [1.655, 7.729, 19.394], [7.82, 2.044, 12.595], [8.68, 2.782, 17.321], [8.66, 8.979, 20.975], [3.256, 5.076, 15.927], [3.407, 10.128, 21.397], [1.655, 2.478, 19.387], [5.157, 3.727, 20.97], [10.41, 10.126, 21.4], [10.406, 7.684, 21.352], [1.596, 7.573, 17.293], [10.408, 6.317, 19.878], [10.545, 5.002, 15.193], [1.656, 3.729, 20.972], [6.91, 1.064, 19.869], [3.407, 6.317, 19.877], [6.855, 10.645, 16.099], [10.376, 3.796, 17.059], [6.927, 1.386, 17.738], [7.082, 3.89, 17.353], [5.594, 5.86, 14.216], [5.036, 7.63, 17.262], [5.35, 2.929, 17.188], [6.907, 4.875, 21.398], [8.359, 9.507, 16.661], [10.323, 1.252, 17.559], [1.813, 3.655, 15.49], [5.218, 4.328, 15.531], [10.408, 4.874, 21.4], [3.596, 10.584, 16.275], [3.406, 4.875, 21.4], [5.947, 0.95, 13.165], [9.088, 2.133, 13.916], [7.876, 8.56, 13.902], [6.979, 7.263, 14.651], [8.512, 1.474, 15.477], [6.254, 3.578, 11.076], [2.055, 1.563, 12.561], [9.274, 6.433, 15.576], [3.385, 1.225, 17.782]]}, "run_times": ["melt and quench of 2 cells with the learned potential PET-MAD, 64 runs (153 atoms): 1,897 to 5,195 s each on 4 vCPUs (AMD EPYC, Intel Xeon).", "r²SCAN relaxation, 127 runs (153 atoms): 91 to 842 s each on 16 vCPUs (AMD EPYC, Intel Xeon).", "HSE06 single point, 4 runs (153 atoms): 380 to 517 s each on 16 vCPUs (AMD EPYC)."]}